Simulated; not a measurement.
{"formula": "Pd5ZnP", "space_group": "P4/mmm", "property": "electric field gradients and quadrupole couplings", "method": {"name": "r²SCAN", "program": "dft", "known_error": "In our tests on 74 crystals, 83 quadrupole couplings of various elements lay typically 10% from the measured ones, and within 25% four times in five, though small ones can be far off."}, "notes": ["The gradients are for atoms at rest. Vzz is the tensor's principal value of largest size. A coupling is the size of eQVzz/h, for the isotope's tabulated quadrupole moment Q (Stone, IAEA, INDC(NDS)-0833, 2021). A site's number counts its element's sites in the structure's order."], "caution": "Some of these results are doubtful; see the notes after them.", "values": {"sites": {"Pd1": {"Vzz_1e21_V_per_m2": null}, "Pd2": {"Vzz_1e21_V_per_m2": null}, "Zn": {"Vzz_1e21_V_per_m2": -0.28, "asymmetry": 0.0, "Vzz_axis": "along c", "isotope": "67Zn", "quadrupole_coupling_size_MHz": 0.829, "highest_NQR_line_MHz": 0.249}, "P": {"Vzz_1e21_V_per_m2": 0.21, "asymmetry": 0.0}}}, "structure": {"cell": {"a": 3.89, "c": 6.812}, "sites": [["Pd", "1a", 0, 0, 0], ["Pd", "4i", 0, 0.5, 0.2924], ["Zn", "1c", 0.5, 0.5, 0], ["P", "1b", 0, 0, 0.5]], "relaxed_in": "r²SCAN", "starting_structure": "a calculated one from the Materials Project"}, "ground_state": {"method": "r²SCAN", "program": "dft", "energy_above_hull_meV_per_atom": 0, "magnetic_order": "none"}, "notes_on_the_results": {"notes": ["In 10²¹ V/m², Vzz comes out as −4.47 (asymmetry 0.00) at Pd1 and +1.0 (asymmetry 0.77) at Pd2. That isn't given as a value, since it's what is left of large parts that cancel, on which our codes have disagreed.", "At P, a coarser mesh of k-points may change the gradient by up to a quarter, or by 0.04 × 10²¹ V/m² where it is small."]}, "run_times": {"this_property": ["r²SCAN single point with electric field gradients (7 atoms, 3,872 k-points): 20 s on 16 vCPUs (Intel Xeon).", "r²SCAN single point with electric field gradients (7 atoms, 1,728 k-points): 14 s on 4 vCPUs (AMD EPYC).", "Together these used 6.3 vCPU-minutes."]}}